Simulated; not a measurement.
{"formula": "Cr2FeIr8", "space_group": "C2/m", "property": "magnetic ground state among collinear orders", "method": {"name": "r²SCAN", "program": "dft", "known_error": "On metals of V to Ni other than oxides and halides in our tests, it told rightly whether a magnet has a net moment or is an antiferromagnet in 82 of 96, made strong magnets' net moments 14% too large on average, and gave moments to 13 of 22 that have no magnetic order. Its competing phases and elements may have used any of our builds. Put on one zero, their energies agreed within 0.13 meV per atom in nine of ten, but about one magnetic run in fifty ended in another state."}, "notes": ["The moments are spins alone, and a site's is that within a sphere whose radius is about 0.4 of its atom's shortest bond.", "A label such as Ir1 counts that element's sites, in the structure's order.", "The values with spin–orbit coupling rest on a further run, with no atom moved and the spins started along c. All the others leave it out.", "r²SCAN puts the magnetic metals Cr, Fe and Co too low in energy beside many of their compounds, so one that has been made can seem unstable, most of all where that element is among its competing phases.", "Plain r²SCAN's moments in the antiferromagnetic metals that we tested were about right where the measured ones are large, but 1 to 2 μB too high where those are about 2 μB or less. Plain r²SCAN also gives moments, small or large, to many metals that have no magnetic order."], "caution": "Some of these results are doubtful; see the notes after them.", "structure": {"cell": {"a": 13.693, "b": 3.815, "c": 6.02, "beta": 105.36}, "sites": [["Cr", "4i", 0.27, 0, 0.3584], ["Fe", "2a", 0, 0, 0], ["Ir", "4i", 0.0944, 0, 0.4542], ["Ir", "4i", 0.1814, 0, 0.9073], ["Ir", "4i", 0.3619, 0, 0.8145], ["Ir", "4i", 0.4543, 0, 0.273]], "relaxed_in": "r²SCAN", "starting_structure": "a calculated one from the Alexandria database"}, "values": {"magnetic_order": "antiferromagnetic", "kind_of_order_is_decided_in_this_method": true, "net_moment_μB_per_formula_unit": 0.0, "site_moments_μB": {"Cr": [2.41, -2.41], "Fe": [3.16, -3.16], "Ir1": [0.03, -0.03], "Ir2": [0.07, -0.07]}, "with_spin_orbit": {"sizes_of_spin_moments_μB": {"Cr": 2.4, "Fe": 3.14}}, "without_it_on_the_same_k_points": {"sizes_of_spin_moments_μB": {"Cr": 2.41, "Fe": 3.16}}, "list_of_orders": [{"order": "the ground state's order (spins opposed in all of the Cr–Cr pairs at 2.77 Å, none of the Cr–Fe pairs at 3.75 Å and all of the Cr–Cr pairs at 4.56 Å)", "energy_meV_per_magnetic_atom": -125}, {"order": "spins opposed in all of the Cr–Cr pairs at 2.77 Å, none of the Cr–Fe pairs at 3.75 Å and none of the Cr–Cr pairs at 4.56 Å", "energy_meV_per_magnetic_atom": -69}, {"order": "spins opposed in all of the Cr–Cr pairs at 2.77 Å, half of the Cr–Fe pairs at 3.75 Å and all of the Cr–Cr pairs at 4.56 Å", "energy_meV_per_magnetic_atom": -68}, {"order": "Cr opposed to Fe (spins opposed in none of the Cr–Cr pairs at 2.77 Å, all of the Cr–Fe pairs at 3.75 Å and none of the Cr–Cr pairs at 4.56 Å)", "energy_meV_per_magnetic_atom": -45}, {"order": "parallel spins", "energy_meV_per_magnetic_atom": 0}]}, "ground_state": {"method": "r²SCAN", "program": "dft", "energy_above_hull_meV_per_atom": 64}, "notes_on_the_results": {"notes": ["By their coarse meshes of k-points, the list's energies can be several meV off.", "Spins are opposed in all of the Cr–Cr pairs at 2.71 Å and in none of the Cr–Fe pairs at 3.75 Å. The spins form alternating (010) layers, 1.9 Å apart.", "This is the lowest state found from 14 collinear starts. The list's distances and energies, per Cr or Fe atom, are from rougher runs with fewer k-points, on the structure relaxed from parallel spins. With the two compared states relaxed and with the full k-points, this state lies 138 meV per Cr or Fe atom below parallel spins. The list leaves out further states, from −66 up."]}}